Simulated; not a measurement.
{"property": "hyperfine couplings of a paramagnetic defect, as ESR and ENDOR would see them", "host": "monoclinic ZrO₂", "formula": "ZrO2", "defect": "C on a site of O next to Hf on a site of Zr", "symbol": "C_O–Hf_Zr", "charge": -1, "spin_S": "1/2", "lies_on": "site 1 of O's 2 kinds (4 Zr at a mean 2.21 Å in the crystal)", "method": "Every coupling is calculated by DFT, and not measured, in the plane-wave PAW program VASP 6.6.1 (a patched build), with the tensors as in Szász, Hornos, Marsman and Gali (Phys. Rev. B 88, 075202). Each is under its method's name: the screened hybrid HSE06; DD-PBE0, an unscreened hybrid with a share of 1/ε∞ = 0.206 of exact exchange (with ε∞ from r²SCAN in our DFT code); the meta-GGA r²SCAN; or the GGA PBEsol. With less exact exchange a trapped carrier tends to spread further. The cell has 144 sites, on r²SCAN's lattice from our DFT code, with the Γ point alone, a cutoff of 400 eV and the PAW files C, Hf_sv, O and Zr_sv_GW. The starting structure and the spin came from an earlier search over sites, shapes and spins, in r²SCAN and HSE06 in our DFT code. HSE06 relaxed it at that spin, aiming at forces under 0.05 eV/Å. Each method was then made self-consistent at that one structure and spin, from HSE06's orbitals. The contact term includes VASP's perturbative term for the core's polarisation at C and O, which VASP finds with a GGA's potential in every method. It leaves out the frozen core's polarisation at Hf and Zr. No quadrupole coupling is given for Hf, as the field gradient there depends too much on the PAW file or on spin–orbit coupling. The calculation is scalar-relativistic, with no spin–orbit coupling, and so has no g shift and no orbital term. It has no vibrations either. Nuclear spins, moments and abundances are from EasySpin's table, after Stone (IAEA INDC(NDS)-0658 and 0650).", "lab_check": "For nuclei other than transition-metal guests' own, the method passed its check against 73 measured couplings of 45 centres: HSE06's median error in a coupling's size was 7%, with 65 within 30%. DD-PBE0's was 7%, r²SCAN's 10% and PBEsol's 19%. HSE06's median error in 16 measured quadrupole couplings' sizes was 8%, and 58 of 71 centres had the point group of their source's model. Signs weren't checked, and many of the measured values were read from abstracts or from others' tables. Another 8 measured centres have no finished calculation.", "known_error": "In tests in HSE06 on a few centres, the largest coupling of the atom with the most spin changed by up to 7% in a cell twice as large (5 centres, in SiC, AlN, Si₃N₄ and HfO₂), by up to 3% with a higher cutoff and finer grids (9 centres), and by under 1% when relaxed further (10). In the first two of those tests, weaker couplings changed by up to 11% and 6%. All of those were at the Γ point. For five more centres in smaller cells of InGaZnO₄, In₂O₃ and ZnO, three of them at a mean-value point, the higher cutoff and finer grids changed none by over 4%. In narrower gaps the spin reaches further, and the errors are larger: for Se⁺ in Si, in PBEsol, 512 sites on a mesh changed the nearest Si's coupling by about 20%, and a weaker one by over a factor of two. Each PAW file was tested on a few small radicals or free ions, against all-electron X2C in PySCF in the same functional, with the coupling's operator by our own code. Each isotope below has VASP's error in a for the worst test with s-like spin, and for the worst with pure p or d spin, whose a comes from polarisation alone, where there was such a test. Those errors are percentages of the all-electron HSE06 value, and a positive one lies on the side away from zero. With p or d spin, much of r²SCAN's and PBEsol's difference from HSE06 in a is this error in the core's treatment, so b and the atoms' spins compare the functionals more fairly. The field gradients weren't tested in that way. Quadrupole couplings of B, Zn, Ga, Ge and In may be somewhat off. Searching 61 defects again, with three times the random moves, found a lower state at 7 of their 183 stable charges (4%).", "definitions": "Couplings are for H = S·A·I, with the state's whole spin S, and include the sign of the isotope's magnetic moment. The isotropic part a is the contact term. The axial part b is half of the dipolar principal value of largest size, so an axial tensor has a + 2b along its axis and a − b across it. At g = 2, 28.0 MHz splits a line by 1 mT. Vzz is the electric field gradient's principal value of largest size, and η is |Vxx − Vyy|/|Vzz|. In the methods other than HSE06, b and Vzz are from the principal values whose axes lie nearest to HSE06's. An atom's spin is the net spin, in electrons, of all the space that is nearer to it than to any other atom, so a vacancy's is shared among its neighbours. The parts by angular momentum are those within its PAW sphere, which misses much of a diffuse orbital and can take in some of a neighbour's. Places are in Å from the defect's middle. They and the axes are in the Cartesian frame of the primitive cell below. A small v is a vacancy.", "notes": ["In the search this charge was never the lowest, at any Fermi level in the gap, so it would be seen only out of equilibrium, as after light or irradiation.", "A small a of Zr is rough, and wasn't used in finding the point group. The couplings were calculated with VASP's fine grid doubled. "], "structure_in_HSE06": {"in_words": "One Hf lies on a 7-fold site of Zr, with 6 O at 2.08 to 2.25 Å and 1 C at 2.23 Å. One C lies on a 4-fold site of O, with 3 Zr at 2.17 to 2.27 Å, 1 Hf at 2.23 Å and 5 O at 2.69 to 2.81 Å. Those two atoms are 2.23 Å apart.", "atoms_as_element_x_y_z_spin": ["Hf 0.51 -0.77 -0.62 0.00", "C -0.51 0.77 0.62 0.70", "O 2.29 0.27 -0.36 0.00", "O 1.72 -2.33 -1.35 0.00", "O -0.15 0.70 -2.04 0.03", "O 1.29 -1.47 1.26 0.02", "Zr 0.09 2.33 2.02 0.01", "O -1.04 -1.97 0.36 0.01", "Zr -2.15 -0.32 1.57 0.02", "O -0.61 -1.83 -2.26 0.00", "Zr -1.72 1.82 -1.00 0.09", "O -3.00 0.36 -0.30 0.01", "O -1.06 3.39 0.36 0.02", "O -1.02 0.71 3.27 0.04", "O 1.84 1.18 2.32 0.01"]}, "spin_on_all_atoms_by_element": {"HSE06": {"C": 0.69, "Hf": 0.0, "O": 0.17, "Zr": 0.13}, "DD-PBE0": {"C": 0.69, "Hf": 0.0, "O": 0.18, "Zr": 0.13}, "r²SCAN": {"C": 0.68, "Hf": 0.0, "O": 0.19, "Zr": 0.13}, "PBEsol": {"C": 0.64, "Hf": 0.0, "O": 0.23, "Zr": 0.13}}, "isotopes": {"¹³C": {"I": "1/2", "γ/2π_MHz/T": 10.708, "natural_abundance_percent": 1.07, "tests_on_radicals": {"with s-like spin": {"all_electron_a_in_HSE06_MHz": 288, "VASP's_error_percent": {"HSE06": 1, "r²SCAN": 9, "PBEsol": 5}}, "with pure p spin": {"all_electron_a_in_HSE06_MHz": 83.2, "VASP's_error_percent": {"HSE06": 5, "r²SCAN": 40, "PBEsol": 19}}, "VASP's_error_in_b_in_HSE06_percent": 3}}, "¹⁷⁷Hf": {"I": "7/2", "γ/2π_MHz/T": 1.728, "Q_barn": 3.37, "natural_abundance_percent": 18.6, "tests_on_radicals": {"with pure d spin": "none", "with s-like spin": {"all_electron_a_in_HSE06_MHz": 511, "VASP's_error_percent": {"HSE06": 10, "r²SCAN": 10, "PBEsol": 12}}, "VASP's_error_in_b_in_HSE06_percent": -7}}, "⁹¹Zr": {"I": "5/2", "γ/2π_MHz/T": -3.975, "Q_barn": -0.176, "natural_abundance_percent": 11.22, "tests_on_radicals": {"with pure d spin": {"all_electron_a_in_HSE06_MHz": 241, "VASP's_error_percent": {"HSE06": 16, "r²SCAN": 58}}, "with s-like spin": {"all_electron_a_in_HSE06_MHz": -255, "VASP's_error_percent": {"HSE06": -12, "r²SCAN": -9, "PBEsol": -10}}, "VASP's_error_in_b_in_HSE06_percent": 0}}, "¹⁷O": {"I": "5/2", "γ/2π_MHz/T": -5.774, "Q_barn": -0.0256, "natural_abundance_percent": 0.038, "tests_on_radicals": {"with s-like spin": {"all_electron_a_in_HSE06_MHz": -275, "VASP's_error_percent": {"HSE06": 3, "r²SCAN": 15, "PBEsol": 6}}, "with pure p spin": {"all_electron_a_in_HSE06_MHz": -58.8, "VASP's_error_percent": {"HSE06": 5, "r²SCAN": 69, "PBEsol": 19}}, "VASP's_error_in_b_in_HSE06_percent": 2}}}, "about_the_shells": "No symmetry was imposed on the runs. The approximate point group has those of the crystal's operations that keep the nearby atoms within 0.07 Å (0.2 Å in a flexible network, if its bonds match), and the main spins and their couplings within 15%, in HSE06 or on a mesh if one was run. Spins and tensors are averaged over it, since the supercell and its k-point often have less symmetry than the defect. Where they split like nuclei by more than that, the group found is too low. A shell is the nuclei of one element that lie about as far from the defect's middle and whose principal values match within about 5% of the largest, by symmetry or by chance. Its values are their mean, and its place, neighbours and axis are those of one of them. Only the defect's own atoms, those with the most spin and the most strongly coupled are given, and none that lies nearly as close to the defect's image in the next cell. The values are for one frozen structure, whose spin can be gathered on fewer atoms than ESR finds. A real centre that hops or tunnels between like distortions shows their average, and one on another of the host's sites may differ.", "approximate_point_group": "C1", "shells": [{"nucleus": "¹³C", "count": 1, "role": "the defect's own and the one with the most spin in HSE06", "place_Å": "-0.51 0.77 0.62", "neighbours": "3 Zr at 2.17 to 2.27 Å and 1 Hf at 2.23 Å", "spin_on_each_atom": {"HSE06": 0.695, "DD-PBE0": 0.689, "r²SCAN": 0.683, "PBEsol": 0.637}, "spin_in_its_sphere_in_HSE06": {"s": 0.015, "p": 0.339}, "isotropic_a_MHz": {"HSE06": 22.8, "DD-PBE0": 21.8, "r²SCAN": 73.7, "PBEsol": 30.3}, "core's_part_of_a_in_HSE06_MHz": -68.1, "axial_b_MHz": {"HSE06": 58.3, "DD-PBE0": 58.0, "r²SCAN": 59.6, "PBEsol": 52.9}, "principal_values_in_HSE06_MHz": [139, -36.3, -34.7], "axis_of_b_in_HSE06": "0.20 -0.48 0.85"}, {"nucleus": "¹⁷⁷Hf", "count": 1, "role": "the defect's own", "place_Å": "0.51 -0.77 -0.62", "from_the_nearest_atom_with_the_most_spin_Å": 2.23, "neighbours": "6 O at 2.08 to 2.25 Å and 1 C at 2.23 Å", "spin_on_each_atom": {"HSE06": -0.002, "DD-PBE0": -0.001, "r²SCAN": -0.004, "PBEsol": 0.001}, "spin_in_its_sphere_in_HSE06": {"s": -0.001, "p": -0.001, "d": -0.004}, "isotropic_a_MHz": {"HSE06": -19.2, "DD-PBE0": -18.6, "r²SCAN": -23.8, "PBEsol": -14.8}, "axial_b_MHz": {"HSE06": -0.64, "DD-PBE0": -0.61, "r²SCAN": -0.81, "PBEsol": -0.4}, "principal_values_in_HSE06_MHz": [-20.5, -18.8, -18.4], "axis_of_b_in_HSE06": "-0.43 0.83 0.36"}, {"nucleus": "⁹¹Zr", "count": 1, "place_Å": "-1.72 1.82 -1.00", "from_the_nearest_atom_with_the_most_spin_Å": 2.27, "neighbours": "6 O at 2.05 to 2.31 Å and 1 C at 2.27 Å", "spin_on_each_atom": {"HSE06": 0.094, "DD-PBE0": 0.093, "r²SCAN": 0.092, "PBEsol": 0.085}, "spin_in_its_sphere_in_HSE06": {"s": 0.017, "p": 0.01, "d": 0.057, "f": 0.002}, "isotropic_a_MHz": {"HSE06": -88.9, "DD-PBE0": -83.4, "r²SCAN": -81.0, "PBEsol": -66.3}, "axial_b_MHz": {"HSE06": -18.8, "DD-PBE0": -18.7, "r²SCAN": -18.5, "PBEsol": -17.9}, "principal_values_in_HSE06_MHz": [-127, -71.6, -68.6], "axis_of_b_in_HSE06": "0.60 -0.45 0.67", "quadrupole_coupling_eQVzz/h_MHz": {"HSE06": -22.2, "DD-PBE0": -22.2, "r²SCAN": -21.9, "PBEsol": -22.3}, "η_in_HSE06": 0.32}, {"nucleus": "⁹¹Zr", "count": 1, "place_Å": "-2.15 -0.32 1.57", "from_the_nearest_atom_with_the_most_spin_Å": 2.19, "neighbours": "6 O at 2.06 to 2.33 Å and 1 C at 2.19 Å", "spin_on_each_atom": {"HSE06": 0.024, "DD-PBE0": 0.024, "r²SCAN": 0.022, "PBEsol": 0.023}, "spin_in_its_sphere_in_HSE06": {"s": 0.005, "p": 0.004, "d": 0.009, "f": 0.001}, "isotropic_a_MHz": {"HSE06": -36.2, "DD-PBE0": -35.3, "r²SCAN": -30.8, "PBEsol": -30.1}, "axial_b_MHz": {"HSE06": -7.2, "DD-PBE0": -7.18, "r²SCAN": -7.28, "PBEsol": -6.9}, "principal_values_in_HSE06_MHz": [-50.6, -30.4, -27.6], "axis_of_b_in_HSE06": "0.91 0.33 -0.24", "quadrupole_coupling_eQVzz/h_MHz": {"HSE06": -26.6, "DD-PBE0": -26.5, "r²SCAN": -25.9, "PBEsol": -26.2}, "η_in_HSE06": 0.64}, {"nucleus": "¹⁷O", "count": 1, "place_Å": "-1.02 0.71 3.27", "from_the_nearest_atom_with_the_most_spin_Å": 2.7, "neighbours": "4 Zr at 2.13 to 2.32 Å", "spin_on_each_atom": {"HSE06": 0.035, "DD-PBE0": 0.036, "r²SCAN": 0.037, "PBEsol": 0.042}, "spin_in_its_sphere_in_HSE06": {"s": 0.002, "p": 0.025}, "isotropic_a_MHz": {"HSE06": -16.9, "DD-PBE0": -16.6, "r²SCAN": -19.2, "PBEsol": -14.9}, "core's_part_of_a_in_HSE06_MHz": 3.96, "axial_b_MHz": {"HSE06": -5.22, "DD-PBE0": -5.34, "r²SCAN": -5.7, "PBEsol": -6.11}, "principal_values_in_HSE06_MHz": [-27.4, -11.8, -11.6], "axis_of_b_in_HSE06": "-0.36 0.19 0.91", "quadrupole_coupling_eQVzz/h_MHz": {"HSE06": -0.81, "DD-PBE0": -0.81, "r²SCAN": -0.84, "PBEsol": -0.84}, "η_in_HSE06": 0.42}, {"nucleus": "¹⁷O", "count": 1, "place_Å": "-0.15 0.70 -2.04", "from_the_nearest_atom_with_the_most_spin_Å": 2.69, "neighbours": "1 Hf at 2.15 Å and 3 Zr at 2.19 to 2.26 Å", "spin_on_each_atom": {"HSE06": 0.031, "DD-PBE0": 0.032, "r²SCAN": 0.033, "PBEsol": 0.039}, "spin_in_its_sphere_in_HSE06": {"s": 0.001, "p": 0.021}, "isotropic_a_MHz": {"HSE06": -9.08, "DD-PBE0": -8.77, "r²SCAN": -11.1, "PBEsol": -6.97}, "core's_part_of_a_in_HSE06_MHz": 3.6, "axial_b_MHz": {"HSE06": -4.94, "DD-PBE0": -5.05, "r²SCAN": -5.34, "PBEsol": -5.85}, "principal_values_in_HSE06_MHz": [-19.0, -4.21, -4.06], "axis_of_b_in_HSE06": "0.16 -0.08 0.98", "quadrupole_coupling_eQVzz/h_MHz": {"HSE06": -0.69, "DD-PBE0": -0.68, "r²SCAN": -0.64, "PBEsol": -0.64}, "η_in_HSE06": 0.54}, {"nucleus": "¹⁷O", "count": 1, "place_Å": "-1.06 3.39 0.36", "from_the_nearest_atom_with_the_most_spin_Å": 2.69, "neighbours": "4 Zr at 2.14 to 2.28 Å", "spin_on_each_atom": {"HSE06": 0.023, "DD-PBE0": 0.024, "r²SCAN": 0.025, "PBEsol": 0.028}, "spin_in_its_sphere_in_HSE06": {"s": 0.001, "p": 0.018}, "isotropic_a_MHz": {"HSE06": -5.83, "DD-PBE0": -5.52, "r²SCAN": -6.61, "PBEsol": -3.88}, "core's_part_of_a_in_HSE06_MHz": 3.08, "axial_b_MHz": {"HSE06": -4.2, "DD-PBE0": -4.27, "r²SCAN": -4.37, "PBEsol": -4.66}, "principal_values_in_HSE06_MHz": [-14.2, -1.83, -1.42], "axis_of_b_in_HSE06": "-0.60 0.74 -0.32", "quadrupole_coupling_eQVzz/h_MHz": {"HSE06": -0.79, "DD-PBE0": -0.79, "r²SCAN": -0.78, "PBEsol": -0.83}, "η_in_HSE06": 0.58}, {"nucleus": "¹⁷O", "count": 1, "place_Å": "1.29 -1.47 1.26", "from_the_nearest_atom_with_the_most_spin_Å": 2.95, "neighbours": "2 Zr at 2.05 to 2.06 Å and 1 Hf at 2.16 Å", "spin_on_each_atom": {"HSE06": 0.022, "DD-PBE0": 0.022, "r²SCAN": 0.023, "PBEsol": 0.025}, "spin_in_its_sphere_in_HSE06": {"s": 0.001, "p": 0.016}, "isotropic_a_MHz": {"HSE06": -6.82, "DD-PBE0": -6.57, "r²SCAN": -7.64, "PBEsol": -5.41}, "core's_part_of_a_in_HSE06_MHz": 2.61, "axial_b_MHz": {"HSE06": -3.38, "DD-PBE0": -3.43, "r²SCAN": -3.6, "PBEsol": -3.73}, "principal_values_in_HSE06_MHz": [-13.6, -3.48, -3.39], "axis_of_b_in_HSE06": "-0.64 0.77 0.03", "quadrupole_coupling_eQVzz/h_MHz": {"HSE06": -0.66, "DD-PBE0": -0.62, "r²SCAN": -0.53, "PBEsol": -0.52}, "η_in_HSE06": 0.55}], "agreement_between_methods": {"about": "Each is against HSE06. The overlap is 1 − Σ|s − s′|/Σ(|s| + |s′|) over all atoms, and is 1 where their spins are the same. The counts and the mean are over the shells above that have a principal value of 5 MHz or more in HSE06, and the mean is of the changes' sizes, in the principal value whose axis lies nearest to that of HSE06's largest. DD-PBE0 has nearly HSE06's share of exact exchange in this host, so their agreement is little test.", "DD-PBE0": {"overlap_of_the_atoms'_spins": 0.99, "shells_with_the_same_sign_of_a": "8 of 8", "same_strongest_shell": true, "mean_change_in_the_largest_principal_value_percent": 2}, "r²SCAN": {"overlap_of_the_atoms'_spins": 0.98, "shells_with_the_same_sign_of_a": "8 of 8", "same_strongest_shell": true, "mean_change_in_the_largest_principal_value_percent": 15}, "PBEsol": {"overlap_of_the_atoms'_spins": 0.93, "shells_with_the_same_sign_of_a": "8 of 8", "same_strongest_shell": true, "mean_change_in_the_largest_principal_value_percent": 9}}, "host_crystal": {"space_group": "P2_1/c", "primitive_cell_Å": ["5.1534 0.0000 -0.0098", "0.0000 5.2249 0.0000", "-0.8617 0.0000 5.2606"], "supercell_matrix": [[-1, -2, -1], [1, -2, 1], [-2, 1, 1]], "nearest_image_Å": 12.5}, "run_times": ["a rough start in PBEsol or PBEsol+U, an HSE06 relaxation, and the couplings in HSE06 and then in the three other methods, in VASP (144 atoms): 8,282 s on 16 vCPUs (Intel Xeon)."]}